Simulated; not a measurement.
{"series": "A free film of polar orthorhombic (Pca2₁) ZrO2 with (100) faces, 6 layers of cations thick, at its crystal's own lattice, with n × (O replaced by 2 F) on each face of the cell", "what_changes": "the number n", "about": "These values are gathered from the members' own records, and the series may have further members that aren't given here. A pair of members is compared in the methods that have both. The methods disagree on it if two put it in opposite orders, each by more than any stated margin, and it's otherwise too close to tell if one is within that margin. Signs are counted likewise. A percentage is null where the mean size is within the margin. Agreement between methods doesn't show that they're right.", "quantities": [{"quantity": "the mean surface energy of its two faces, against free HF and H2O at 0 K, in J/m²", "methods_and_checks": ["Single points, in VASP unless another code is named, on r²SCAN+rVV10 structures that the learned potential PET-MAD searched, at 0 K with static nuclei. One-shot HSE06 is HSE06's energy and levels on r²SCAN+rVV10's orbitals, without self-consistency. It hasn't been checked against measurements. A search with twice the effort, from another seed, found a lower form, by over 0.02 J/m², in 3 of 34 films with an ending or moved ions that keep their phase. The largest gain was 0.09 J/m², or 8% of their mean surface energy. The records give the forms so found, but a film with no such start may have missed as much."], "members": [{"member": "n = 1", "note": "The bare film that its change counts from is only metastable, 0.03 J/m² over one that has left the phase, in r²SCAN+rVV10.", "r²SCAN+rVV10": 0.07, "r²SCAN": -0.126, "PBEsol": -0.047, "LDA": -0.008, "one-shot HSE06": -0.122, "HSE06": -0.125}, {"member": "n = 2", "note": "The bare film that its change counts from is only metastable, 0.03 J/m² over one that has left the phase, in r²SCAN+rVV10.", "r²SCAN+rVV10": -1.098, "r²SCAN": -1.239, "PBEsol": -1.035, "LDA": -1.159, "one-shot HSE06": -1.099, "HSE06": -1.105}], "agreement": {"margin": 0.02, "all methods": {"on_each_member's_sign": {"agree": 1, "disagree": 1}, "on_each_pair's_order": {"agree": 1, "disagree": 0}}, "r²SCAN against r²SCAN+rVV10": {"on_each_member's_sign": {"agree": 1, "disagree": 1}, "on_each_pair's_order": {"agree": 1, "disagree": 0}, "mean_difference": -0.169, "mean_absolute_difference_as_percent_of_the_mean_size": 28.9, "mean_absolute_difference_in_changes_between_members_as_percent_of_their_mean_size": 4.7}, "PBEsol against r²SCAN+rVV10": {"on_each_member's_sign": {"agree": 1, "disagree": 1}, "on_each_pair's_order": {"agree": 1, "disagree": 0}, "mean_difference": -0.027, "mean_absolute_difference_as_percent_of_the_mean_size": 15.4, "mean_absolute_difference_in_changes_between_members_as_percent_of_their_mean_size": 15.4}, "LDA against r²SCAN+rVV10": {"on_each_member's_sign": {"agree": 1, "disagree": 0, "too_close_to_tell": 1}, "on_each_pair's_order": {"agree": 1, "disagree": 0}, "mean_difference": -0.0695, "mean_absolute_difference_as_percent_of_the_mean_size": 11.9, "mean_absolute_difference_in_changes_between_members_as_percent_of_their_mean_size": 1.5}, "one-shot HSE06 against r²SCAN+rVV10": {"on_each_member's_sign": {"agree": 1, "disagree": 1}, "on_each_pair's_order": {"agree": 1, "disagree": 0}, "mean_difference": -0.0965, "mean_absolute_difference_as_percent_of_the_mean_size": 16.5, "mean_absolute_difference_in_changes_between_members_as_percent_of_their_mean_size": 16.4}, "HSE06 against r²SCAN+rVV10": {"on_each_member's_sign": {"agree": 1, "disagree": 1}, "on_each_pair's_order": {"agree": 1, "disagree": 0}, "mean_difference": -0.101, "mean_absolute_difference_as_percent_of_the_mean_size": 17.3, "mean_absolute_difference_in_changes_between_members_as_percent_of_their_mean_size": 16.1}}}, {"quantity": "the film's energy over the compound's usual crystal, against free HF and H2O at 0 K, in meV per cation", "methods_and_checks": ["Single points, in VASP unless another code is named, on r²SCAN+rVV10 structures that the learned potential PET-MAD searched, at 0 K with static nuclei. One-shot HSE06 is HSE06's energy and levels on r²SCAN+rVV10's orbitals, without self-consistency. It hasn't been checked against measurements. A search with twice the effort, from another seed, found a lower form, by over 0.02 J/m², in 3 of 34 films with an ending or moved ions that keep their phase. The largest gain was 0.09 J/m², or 8% of their mean surface energy. The records give the forms so found, but a film with no such start may have missed as much."], "members": [{"member": "n = 1", "note": "The bare film that its change counts from is only metastable, 0.03 J/m² over one that has left the phase, in r²SCAN+rVV10.", "r²SCAN+rVV10": 53.4, "r²SCAN": 16.3, "PBEsol": 39.6, "LDA": 37.9, "one-shot HSE06": 29.6, "HSE06": 29.2}, {"member": "n = 2", "note": "The bare film that its change counts from is only metastable, 0.03 J/m² over one that has left the phase, in r²SCAN+rVV10.", "r²SCAN+rVV10": -259.3, "r²SCAN": -281.8, "PBEsol": -224.8, "LDA": -270.2, "one-shot HSE06": -231.9, "HSE06": -233.2}], "agreement": {"margin": 3.0, "all methods": {"on_each_member's_sign": {"agree": 2, "disagree": 0}, "on_each_pair's_order": {"agree": 1, "disagree": 0}}, "r²SCAN against r²SCAN+rVV10": {"on_each_member's_sign": {"agree": 2, "disagree": 0}, "on_each_pair's_order": {"agree": 1, "disagree": 0}, "mean_difference": -29.8, "mean_absolute_difference_as_percent_of_the_mean_size": 19.1, "mean_absolute_difference_in_changes_between_members_as_percent_of_their_mean_size": 4.7}, "PBEsol against r²SCAN+rVV10": {"on_each_member's_sign": {"agree": 2, "disagree": 0}, "on_each_pair's_order": {"agree": 1, "disagree": 0}, "mean_difference": 10.4, "mean_absolute_difference_as_percent_of_the_mean_size": 15.4, "mean_absolute_difference_in_changes_between_members_as_percent_of_their_mean_size": 15.4}, "LDA against r²SCAN+rVV10": {"on_each_member's_sign": {"agree": 2, "disagree": 0}, "on_each_pair's_order": {"agree": 1, "disagree": 0}, "mean_difference": -13.2, "mean_absolute_difference_as_percent_of_the_mean_size": 8.4, "mean_absolute_difference_in_changes_between_members_as_percent_of_their_mean_size": 1.5}, "one-shot HSE06 against r²SCAN+rVV10": {"on_each_member's_sign": {"agree": 2, "disagree": 0}, "on_each_pair's_order": {"agree": 1, "disagree": 0}, "mean_difference": 1.8, "mean_absolute_difference_as_percent_of_the_mean_size": 16.4, "mean_absolute_difference_in_changes_between_members_as_percent_of_their_mean_size": 16.4}, "HSE06 against r²SCAN+rVV10": {"on_each_member's_sign": {"agree": 2, "disagree": 0}, "on_each_pair's_order": {"agree": 1, "disagree": 0}, "mean_difference": 0.95, "mean_absolute_difference_as_percent_of_the_mean_size": 16.1, "mean_absolute_difference_in_changes_between_members_as_percent_of_their_mean_size": 16.1}}}, {"quantity": "the film's gap, in eV", "methods_and_checks": ["Single points, in VASP unless another code is named, on r²SCAN+rVV10 structures that the learned potential PET-MAD searched, at 0 K with static nuclei. One-shot HSE06 is HSE06's energy and levels on r²SCAN+rVV10's orbitals, without self-consistency. The crystals' ionisation energies in HSE06, one-shot or self-consistent, against 9 from photoemission on oxides and GaN: 7% off on average (our mark is 10%), and 3 are too large in size; the changes between them are 71% off (mark 50%), and 24 of 27 go the right way. This missed our marks. A search with twice the effort, from another seed, found a lower form, by over 0.02 J/m², in 3 of 34 films with an ending or moved ions that keep their phase. The largest gain was 0.09 J/m², or 8% of their mean surface energy. The records give the forms so found, but a film with no such start may have missed as much. One-shot gaps are wider than self-consistent ones by 10% in TiO2, 32% in CeO2, and within 5% of them in our other compounds that had both."], "members": [{"member": "n = 1", "note": "The bare film that its change counts from is only metastable, 0.03 J/m² over one that has left the phase, in r²SCAN+rVV10.", "r²SCAN+rVV10": 4.59, "one-shot HSE06": 5.82, "HSE06": 5.72}, {"member": "n = 2", "note": "The bare film that its change counts from is only metastable, 0.03 J/m² over one that has left the phase, in r²SCAN+rVV10.", "r²SCAN+rVV10": 4.54, "one-shot HSE06": 5.76, "HSE06": 5.67}], "agreement": {"margin": 0.05, "all methods": {"on_each_member's_sign": {"agree": 2, "disagree": 0}, "on_each_pair's_order": {"agree": 0, "disagree": 0, "too_close_to_tell": 1}}, "one-shot HSE06 against r²SCAN+rVV10": {"on_each_member's_sign": {"agree": 2, "disagree": 0}, "on_each_pair's_order": {"agree": 0, "disagree": 0, "too_close_to_tell": 1}, "mean_difference": 1.23, "mean_absolute_difference_as_percent_of_the_mean_size": 26.8, "mean_absolute_difference_in_changes_between_members_as_percent_of_their_mean_size": null}, "HSE06 against r²SCAN+rVV10": {"on_each_member's_sign": {"agree": 2, "disagree": 0}, "on_each_pair's_order": {"agree": 0, "disagree": 0, "too_close_to_tell": 1}, "mean_difference": 1.13, "mean_absolute_difference_as_percent_of_the_mean_size": 24.8, "mean_absolute_difference_in_changes_between_members_as_percent_of_their_mean_size": null}}}, {"quantity": "the crystal's ionisation energy through the film's faces, as their mean, in eV", "methods_and_checks": ["Single points, in VASP unless another code is named, on r²SCAN+rVV10 structures that the learned potential PET-MAD searched, at 0 K with static nuclei. One-shot HSE06 is HSE06's energy and levels on r²SCAN+rVV10's orbitals, without self-consistency. The crystals' ionisation energies in HSE06, one-shot or self-consistent, against 9 from photoemission on oxides and GaN: 7% off on average (our mark is 10%), and 3 are too large in size; the changes between them are 71% off (mark 50%), and 24 of 27 go the right way. This missed our marks. A search with twice the effort, from another seed, found a lower form, by over 0.02 J/m², in 3 of 34 films with an ending or moved ions that keep their phase. The largest gain was 0.09 J/m², or 8% of their mean surface energy. The records give the forms so found, but a film with no such start may have missed as much. One-shot gaps are wider than self-consistent ones by 10% in TiO2, 32% in CeO2, and within 5% of them in our other compounds that had both."], "members": [{"member": "n = 1", "note": "The bare film that its change counts from is only metastable, 0.03 J/m² over one that has left the phase, in r²SCAN+rVV10.", "r²SCAN+rVV10": 8.19, "one-shot HSE06": 8.93, "HSE06": 8.98}, {"member": "n = 2", "note": "The bare film that its change counts from is only metastable, 0.03 J/m² over one that has left the phase, in r²SCAN+rVV10.", "r²SCAN+rVV10": 9.37, "one-shot HSE06": 10.12, "HSE06": 10.24}], "agreement": {"margin": 0.05, "all methods": {"on_each_member's_sign": {"agree": 2, "disagree": 0}, "on_each_pair's_order": {"agree": 1, "disagree": 0}}, "one-shot HSE06 against r²SCAN+rVV10": {"on_each_member's_sign": {"agree": 2, "disagree": 0}, "on_each_pair's_order": {"agree": 1, "disagree": 0}, "mean_difference": 0.745, "mean_absolute_difference_as_percent_of_the_mean_size": 8.5, "mean_absolute_difference_in_changes_between_members_as_percent_of_their_mean_size": 0.8}, "HSE06 against r²SCAN+rVV10": {"on_each_member's_sign": {"agree": 2, "disagree": 0}, "on_each_pair's_order": {"agree": 1, "disagree": 0}, "mean_difference": 0.83, "mean_absolute_difference_as_percent_of_the_mean_size": 9.5, "mean_absolute_difference_in_changes_between_members_as_percent_of_their_mean_size": 6.8}}}, {"quantity": "the energy of the change from the bare film, against free HF and H2O at 0 K, in eV for each (O replaced by 2 F)", "methods_and_checks": ["Single points, in VASP unless another code is named, on r²SCAN+rVV10 structures that the learned potential PET-MAD searched, at 0 K with static nuclei. One-shot HSE06 is HSE06's energy and levels on r²SCAN+rVV10's orbitals, without self-consistency. It hasn't been checked against measurements. A search with twice the effort, from another seed, found a lower form, by over 0.02 J/m², in 3 of 34 films with an ending or moved ions that keep their phase. The largest gain was 0.09 J/m², or 8% of their mean surface energy. The records give the forms so found, but a film with no such start may have missed as much."], "members": [{"member": "n = 1", "note": "The bare film that its change counts from is only metastable, 0.03 J/m² over one that has left the phase, in r²SCAN+rVV10.", "r²SCAN+rVV10": -2.725, "r²SCAN": -2.619, "PBEsol": -2.416, "LDA": -2.804, "one-shot HSE06": -2.401, "HSE06": -2.407}, {"member": "n = 2", "note": "The bare film that its change counts from is only metastable, 0.03 J/m² over one that has left the phase, in r²SCAN+rVV10.", "r²SCAN+rVV10": -2.301, "r²SCAN": -2.204, "PBEsol": -2.001, "LDA": -2.326, "one-shot HSE06": -1.985, "HSE06": -1.991}], "agreement": {"margin": 0.03, "all methods": {"on_each_member's_sign": {"agree": 2, "disagree": 0}, "on_each_pair's_order": {"agree": 1, "disagree": 0}}, "r²SCAN against r²SCAN+rVV10": {"on_each_member's_sign": {"agree": 2, "disagree": 0}, "on_each_pair's_order": {"agree": 1, "disagree": 0}, "mean_difference": 0.101, "mean_absolute_difference_as_percent_of_the_mean_size": 4.0, "mean_absolute_difference_in_changes_between_members_as_percent_of_their_mean_size": 2.1}, "PBEsol against r²SCAN+rVV10": {"on_each_member's_sign": {"agree": 2, "disagree": 0}, "on_each_pair's_order": {"agree": 1, "disagree": 0}, "mean_difference": 0.305, "mean_absolute_difference_as_percent_of_the_mean_size": 12.1, "mean_absolute_difference_in_changes_between_members_as_percent_of_their_mean_size": 2.1}, "LDA against r²SCAN+rVV10": {"on_each_member's_sign": {"agree": 2, "disagree": 0}, "on_each_pair's_order": {"agree": 1, "disagree": 0}, "mean_difference": -0.052, "mean_absolute_difference_as_percent_of_the_mean_size": 2.1, "mean_absolute_difference_in_changes_between_members_as_percent_of_their_mean_size": 12.7}, "one-shot HSE06 against r²SCAN+rVV10": {"on_each_member's_sign": {"agree": 2, "disagree": 0}, "on_each_pair's_order": {"agree": 1, "disagree": 0}, "mean_difference": 0.32, "mean_absolute_difference_as_percent_of_the_mean_size": 12.7, "mean_absolute_difference_in_changes_between_members_as_percent_of_their_mean_size": 1.9}, "HSE06 against r²SCAN+rVV10": {"on_each_member's_sign": {"agree": 2, "disagree": 0}, "on_each_pair's_order": {"agree": 1, "disagree": 0}, "mean_difference": 0.314, "mean_absolute_difference_as_percent_of_the_mean_size": 12.5, "mean_absolute_difference_in_changes_between_members_as_percent_of_their_mean_size": 1.9}}}, {"quantity": "the mean surface stress, in N/m", "methods_and_checks": ["Single points, in VASP unless another code is named, on r²SCAN+rVV10 structures that the learned potential PET-MAD searched, at 0 K with static nuclei. One-shot HSE06 is HSE06's energy and levels on r²SCAN+rVV10's orbitals, without self-consistency. It hasn't been checked against measurements. A search with twice the effort, from another seed, found a lower form, by over 0.02 J/m², in 3 of 34 films with an ending or moved ions that keep their phase. The largest gain was 0.09 J/m², or 8% of their mean surface energy. The records give the forms so found, but a film with no such start may have missed as much."], "members": [{"member": "n = 1", "note": "The bare film that its change counts from is only metastable, 0.03 J/m² over one that has left the phase, in r²SCAN+rVV10.", "r²SCAN+rVV10": -0.3}, {"member": "n = 2", "note": "The bare film that its change counts from is only metastable, 0.03 J/m² over one that has left the phase, in r²SCAN+rVV10.", "r²SCAN+rVV10": -0.01}]}, {"quantity": "the polar shift in the film's middle, as a percentage of the crystal's", "methods_and_checks": ["Single points, in VASP unless another code is named, on r²SCAN+rVV10 structures that the learned potential PET-MAD searched, at 0 K with static nuclei. One-shot HSE06 is HSE06's energy and levels on r²SCAN+rVV10's orbitals, without self-consistency. It hasn't been checked against measurements. A search with twice the effort, from another seed, found a lower form, by over 0.02 J/m², in 3 of 34 films with an ending or moved ions that keep their phase. The largest gain was 0.09 J/m², or 8% of their mean surface energy. The records give the forms so found, but a film with no such start may have missed as much."], "members": [{"member": "n = 1", "note": "The bare film that its change counts from is only metastable, 0.03 J/m² over one that has left the phase, in r²SCAN+rVV10.", "r²SCAN+rVV10": 97.0}, {"member": "n = 2", "note": "The bare film that its change counts from is only metastable, 0.03 J/m² over one that has left the phase, in r²SCAN+rVV10.", "r²SCAN+rVV10": 101.0}]}]}